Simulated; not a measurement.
{"title": "I• taking H from (*Si)₃SiH, on Si(111), with one H on each top Si atom", "sort": "abstraction by a radical", "process": "chemical etching, by neutral molecules or atoms in a vacuum, with no ions, light or solvent", "equation": "(*Si)₃SiH + I(g) → (*Si)₃Si• + HI(g)", "notation": "A star marks an atom that is bound to the rest of the solid, a dot a dangling bond, and (g) one molecule or atom in the gas.", "surface": "Si(111), with one H on each top Si atom.", "molecules": ["I, iodine atom"], "series": [{"series": "A radical takes an atom from the surface (the surface: Si(111), with one H on each top Si atom; the site: 1; the bond: to H; the atom's end groups: H; the atom's bonds to the solid: 3)", "what_changes": "the etchant", "here": "I"}, {"series": "A radical takes an atom from the surface (the etchant: I; the atom's end groups: H; the atom's bonds to the solid: 3; the kind of bond: an end group's)", "what_changes": "the surface and its site", "here": "Si(111), with one H on each top Si atom; site 1; (*Si)₃SiH; bond to H"}], "method": {"slab": "The slab was cut from the bulk crystal, with 3 bilayers and an H-capped back. The lowest bilayer and its H are held. For this record DFT relaxed all but the 27 held atoms of the slab's 72 (Si₅₄H₁₈), in a periodic cell of 11.53 by 11.53 Å at 120° (1.15 nm²) that is 27.5 Å high. The cell's sides and the held atoms' places were set beforehand, with our DFT code, another plane-wave PAW code.", "dft": "Plane-wave PAW DFT in VASP 6.6.1, with a cutoff of 500 eV, a 2×2 mesh of k-points shifted from Γ by 0.5 and 0.5 of a step, Gaussian smearing of 0.01 eV and a dipole correction. Each gas is one molecule in a box, at the same cutoff. The PAW datasets are VASP's H_GW, I and Si, whose projectors are applied in real space on slabs. Structures were converged on r²SCAN+rVV10's own forces, to 0.03 eV/Å unless a doubt says otherwise, by our optimiser, in which a learned potential only chooses the next point. Each energy is then a single point from a fresh start, with its total moment held at a whole number. Where a closed shell on a slab had orbitals that polarise easily, or a narrow gap, a start with opposed moments was tried too, and a triplet if that won, if the gap was narrow or, in r²SCAN+rVV10, if one atom had filled and empty levels close together. A molecule with a small gap was tried at other total moments. Other methods began from r²SCAN+rVV10's moments, and on a slab kept an open shell's total. The lowest state is given, and that search can miss a lower one. The values in HSE06-D3(BJ), rev-vdW-DF2 and RPBE are such single points on r²SCAN+rVV10's structures, and not those methods' own minima or saddles. RPBE has no dispersion term, so can put a state that dispersion binds, as it does a large adsorbed molecule, far too high. Short launches in RPBE start each run, seed its spins, and print the charges of r²SCAN+rVV10's orbitals, which they then hold still. Their energies and forces, of which VASP can warn, aren't used. HSE06's exact exchange is on VASP's coarser grid (PRECFOCK = Fast), which by an estimate puts about 1% of such cases off by 0.02 to 0.05 eV, or over 10% of a small value.", "search": "Paths were searched with the potential PET-MAD (PET-MAD-S 1.6, learned from r²SCAN without spin), with D3(BJ) added. From 1 choice of reacting atoms it relaxed 96 poses with the bonds half made, tried to climb from 4 of them to saddles, and drove the bonds from 10 other starts, and found 10 paths, repeats included. One of the lowest paths was then tried in DFT. Each saddle has a negative curvature in DFT, and was followed down on both sides. A lower path, or another reaction altogether, may exist. Any barrier between the gas and the path's start wasn't searched for in DFT. Beside those counts, a second search from 22 new starts, with another learned potential, offered DFT no further path. The lowest product was also sought by a second search, from new starts.", "clusters": "A value “on a cluster” is the slab's in HSE06-D3(BJ), plus the named method's less HSE06-D3(BJ)'s on H10ISi4, which is cut from each structure around the reacting atoms, with H on its 9 cut bonds. A gas is its own cluster. Those runs are PySCF's, all-electron and scalar-relativistic (X2C), with density fitting and no counterpoise correction. The functionals are in x2c-TZVPPall with added diffuse functions, and the VV10 and rVV10 terms are evaluated on densities that were converged without them. CCSD(T) is on restricted Hartree–Fock orbitals in x2c-TZVPPall, with a frozen core, and without the empty natural orbitals that MP2 and HSE06 hardly fill. MP2 adds those orbitals and the step to x2c-QZVPPall with diffuse functions, without extrapolating. Whatever the cluster leaves out, such as most of a molecule's binding by dispersion, stays the hybrid's. As a test of the cut, the change from r²SCAN+rVV10 to HSE06-D3(BJ) in the barrier differs by 0.07 eV between cluster and slab, or 18% of that value. In six steps of deposition, ωB97M-V's values on a cluster lay a mean 0.07 eV (6%) from its values on the whole slab in our DFT code, mostly binding more, and 0.19 eV (25%) for one adsorption.", "zero_point_terms": "They are harmonic, from the vibrations of 6 atoms at and around the reacting bonds, with all the others held. DFT's are from central differences of 0.03 Å, which soften the turning of an X–H, so that a free H₂'s or HF's reads up to about 200i cm⁻¹. "}, "known_errors": ["For five abstractions of H from silanes and germane by H or Br atoms in the gas, whose measured activation energies are 0.03 to 0.22 eV, r²SCAN+rVV10 and HSE06-D3(BJ) gave no barrier, and CCSD(T) on r²SCAN+rVV10's paths was 67% too low, so all missed our mark. These checks, and any counts of repeated searches, are from calculations in our DFT code, another code. The quickest 26 of 28 steps that were searched afresh in both codes had the same sort of outcome, though in one a search found only a part of the path. Their r²SCAN+rVV10 barriers and other energies differed by a mean 0.018 eV (under 2%), and by at most 0.05 eV but for two reaction energies (0.13 and 0.28 eV), whose searches probably found different products. The other 2 weren't compared.", "In a random 44 steps with a whole barrier, a harder search from another seed moved that by a mean 0.04 eV (3%), and lowered no highest saddle by over 0.05 eV, but in two it found only a barrier 0.3 or 0.5 eV (5 or 48%) higher. Of eight with a partial or stray path, it lowered one by 1.05 eV (75% of those barriers' mean). Of 11 with no barrier, it gave a saddle in one. ", "Energies are electronic ones, extrapolated to no smearing, with no zero-point, thermal or entropy terms and no spin–orbit coupling. They hold for this slab and coverage, and the slab's size wasn't varied for this case."], "doubts": ["Semilocal DFT spreads an unpaired electron too widely, which usually lowers a radical's barriers, and can remove them.", "Spin–orbit coupling is left out. It lowers a free halogen atom more than a bound one, so energies from the gas are too low, slightly for Cl and most for I.", "Some of these results are doubtful; see the notes after them."], "reacting_bonds": {"mechanism_searched": "The radical takes H from Si, and leaves with it.", "site_and_mechanism": "directly", "bonds_to_form": ["I73–H64"], "bonds_to_break": ["Si46–H64"]}, "outcome": "One saddle was found on the path. The step's largest rise is from the path's start to the products apart. The path's end is barely a minimum, and would hardly last.", "values": [{"quantity": "barrier", "definition": "The energy of the saddle less that of the path's start.", "eV": {"r²SCAN+rVV10": 0.39, "CCSD(T) on a cluster": 0.25, "HSE06-D3(BJ)": 0.31, "rev-vdW-DF2": 0.43, "RPBE": 0.36, "ωB97M-V on a cluster": 0.31}, "agreement": "The slab's 3 methods with dispersion span 0.12 eV, or 31% of r²SCAN+rVV10's value.", "zero_point_term_to_add_eV": {"r²SCAN+rVV10": -0.01}}, {"quantity": "saddle's energy from the gas", "definition": "The energy of the saddle less that of the reactants apart. It's negative where the saddle lies below the gas's level.", "eV": {"r²SCAN+rVV10": -0.09, "CCSD(T) on a cluster": -0.03, "HSE06-D3(BJ)": -0.23, "rev-vdW-DF2": -0.16, "RPBE": 0.1, "ωB97M-V on a cluster": 0.03}, "agreement": "The slab's 3 methods with dispersion agree on the sign, and span 0.14 eV. RPBE, without dispersion, has the opposite sign to r²SCAN+rVV10. ωB97M-V on a cluster has the opposite sign to r²SCAN+rVV10.", "zero_point_term_to_add_eV": {"r²SCAN+rVV10": -0.07}}, {"quantity": "reverse barrier", "definition": "The energy of the saddle less that of the path's end.", "eV": {"r²SCAN+rVV10": 0.02, "CCSD(T) on a cluster": 0.02, "HSE06-D3(BJ)": 0.03, "rev-vdW-DF2": 0.03, "RPBE": 0.0, "ωB97M-V on a cluster": 0.04}, "agreement": "The slab's 3 methods with dispersion span 0.01 eV.", "zero_point_term_to_add_eV": {"r²SCAN+rVV10": -0.02}}, {"quantity": "largest rise", "definition": "Each method's own largest rise from one state to a later one, between the reactants and the products, among the states that it calculated. In r²SCAN+rVV10 it's from the path's start to the products apart.", "eV": {"r²SCAN+rVV10": 0.57, "CCSD(T) on a cluster": 0.45, "HSE06-D3(BJ)": 0.58, "rev-vdW-DF2": 0.63, "RPBE": 0.36, "ωB97M-V on a cluster": 0.53}, "agreement": "The slab's 3 methods with dispersion span 0.06 eV, or 11% of r²SCAN+rVV10's value.", "zero_point_term_to_add_eV": {"r²SCAN+rVV10": -0.01}}, {"quantity": "adsorption energy", "definition": "The energy of the path's start less that of the reactants apart. It's negative where the gas binds, before it reacts. Only places near the reacting sites were searched.", "eV": {"r²SCAN+rVV10": -0.49, "CCSD(T) on a cluster": -0.28, "HSE06-D3(BJ)": -0.54, "rev-vdW-DF2": -0.59, "RPBE": -0.26, "ωB97M-V on a cluster": -0.27}, "agreement": "The slab's 3 methods with dispersion agree on the sign, and span 0.10 eV, or 20% of r²SCAN+rVV10's value. RPBE, without dispersion, has the same sign as r²SCAN+rVV10.", "zero_point_term_to_add_eV": {"r²SCAN+rVV10": -0.06}}, {"quantity": "reaction energy", "definition": "The energy of the products apart less that of the reactants apart. It's negative where the step releases energy. The surface after was relaxed from this path's end, and may not be in its lowest form.", "eV": {"r²SCAN+rVV10": 0.08, "CCSD(T) on a cluster": 0.17, "HSE06-D3(BJ)": 0.04, "rev-vdW-DF2": 0.04, "RPBE": 0.03, "ωB97M-V on a cluster": 0.25}, "agreement": "The slab's 3 methods with dispersion agree on the sign, and span 0.04 eV.", "zero_point_term_to_add_eV": {"r²SCAN+rVV10": -0.07}}, {"quantity": "reaction energy before anything leaves", "definition": "The energy of the path's end less that of the reactants apart.", "eV": {"r²SCAN+rVV10": -0.11, "CCSD(T) on a cluster": -0.05, "HSE06-D3(BJ)": -0.26, "rev-vdW-DF2": -0.2, "RPBE": 0.1, "ωB97M-V on a cluster": 0.0}, "agreement": "The slab's 3 methods with dispersion agree on the sign, and span 0.15 eV, or 136% of r²SCAN+rVV10's value. RPBE, without dispersion, has the opposite sign to r²SCAN+rVV10.", "zero_point_term_to_add_eV": {"r²SCAN+rVV10": -0.05}}, {"quantity": "desorption energy of what leaves", "definition": "The energy of the products apart less that of the path's end. It includes the surface's relaxation afterwards, and no barrier to it was searched for.", "eV": {"r²SCAN+rVV10": 0.19, "CCSD(T) on a cluster": 0.23, "HSE06-D3(BJ)": 0.3, "rev-vdW-DF2": 0.23, "RPBE": -0.07, "ωB97M-V on a cluster": 0.26}, "agreement": "The slab's 3 methods with dispersion agree on the sign, and span 0.11 eV, or 58% of r²SCAN+rVV10's value. RPBE, without dispersion, has the opposite sign to r²SCAN+rVV10.", "zero_point_term_to_add_eV": {"r²SCAN+rVV10": -0.01}}], "rate_constants": {"about": "log₁₀ of rates in s⁻¹ over one saddle at one site, by harmonic transition-state theory. Each takes its method's energies, and r²SCAN+rVV10's quantum vibrations of the atoms that the zero-point terms cover, with those under 50 cm⁻¹ raised to that. The spread is that of the methods with dispersion. It isn't the whole error, since tunnelling, other paths, anharmonic motion and the other atoms' entropy are left out. None is given where a barrier is too low for the theory, or from a molecule that the method binds by under 3kT. They haven't been checked against measurements, and aren't rates of growth or etching.", "tables": [{"of": "From the path's start over the saddle. The molecule can desorb instead, so this doesn't rank gases by how readily they react. The products lie above this saddle, so the whole step can be far slower.", "rates": [{"celsius": 25, "log10_per_second": {"r²SCAN+rVV10": 7.0, "CCSD(T) on a cluster": 9.4, "HSE06-D3(BJ)": 8.4, "rev-vdW-DF2": 6.4, "RPBE": 7.6, "ωB97M-V on a cluster": 8.4}, "spread_in_decades": 3.0}, {"celsius": 250, "log10_per_second": {"r²SCAN+rVV10": 10.1, "CCSD(T) on a cluster": 11.5, "HSE06-D3(BJ)": 10.9, "rev-vdW-DF2": 9.8, "RPBE": 10.5, "ωB97M-V on a cluster": 10.9}, "spread_in_decades": 1.7}, {"celsius": 600, "log10_per_second": {"r²SCAN+rVV10": 11.8, "CCSD(T) on a cluster": null, "HSE06-D3(BJ)": 12.3, "rev-vdW-DF2": 11.6, "RPBE": 12.0, "ωB97M-V on a cluster": 12.3}}]}]}, "notes": ["A separate search over sites and conformers found no product of this equation alone that lies more than 0.05 eV below this path's."], "states": {"about": "All of these are r²SCAN+rVV10's, unless a key names another method. An atom's number is its place in the cell, and a bonded neighbour is any atom within about 1.3 times the sum of the covalent radii, which at a saddle can be a mere contact. Energies count from the surface before the step, with any arriving gas far away. An imaginary wavenumber is from DFT's curvature along a direction that the optimiser's model gave, so its size is roughly a lower limit. Stiff vibrations are the harmonic ones above 1300 cm⁻¹, of the atoms around the reacting bonds alone. An atom's moment is that within its Voronoi cell. A slab's gap and edges are those of the whole thin slab at its k-points, surface states and underside included, so they aren't the material's own. Those points omit Γ, so they can overstate even the slab's gap, and serve only to compare states. Where a molecule has no bound empty level, its LUMO is a state of its box. The dipole is the whole cell's, and is positive where its positive end is on top. Bader's charges are left out where their basins were doubtful, and on a slab with covalent bonds between like atoms, where their signs can mislead. Hirshfeld's are on another scale, and are usually several times smaller. ", "in_order": [{"state": "the surface before the step", "is": "a minimum", "lengths_Å": {"Si46–H64": 1.5}, "stiff_vibrations_per_cm": [2144], "bonded_neighbours_Å": {"Si46": "H64 1.50, Si37 2.35, Si45 2.35, Si43 2.35", "H64": "Si46 1.50"}, "hirshfeld_charges_e": {"Si46": 0.06, "H64": -0.07}, "gap_eV": {"r²SCAN+rVV10": 1.43, "HSE06-D3(BJ)": 1.85}, "band_edges_from_the_vacuum_eV": {"r²SCAN+rVV10": {"highest_filled": -5.05, "lowest_empty": -3.62}, "HSE06-D3(BJ)": {"highest_filled": -5.27, "lowest_empty": -3.42}}, "dipole_e_Å": 0.0}, {"state": "the arriving gas", "is": "an atom of I", "bonded_neighbours_Å": {"I73": "none"}, "hirshfeld_charges_e": {"I73": 0.0}, "moments_muB": {"molecule": 1.0, "I73": 1.0}}, {"state": "the path's start", "is": "a minimum", "energy_eV": -0.49, "lengths_Å": {"I73–H64": 2.01, "Si46–H64": 1.6}, "bonded_neighbours_Å": {"Si46": "H64 1.60, Si37 2.34, Si43 2.34, Si45 2.34", "H64": "Si46 1.60, I73 2.01", "I73": "H64 2.01"}, "hirshfeld_charges_e": {"Si46": 0.06, "H64": -0.06, "I73": -0.1}, "moments_muB": {"cell": 1.0, "I73": 0.53, "H64": 0.17, "Si46": 0.14}, "gap_eV": {"r²SCAN+rVV10": 0.42, "HSE06-D3(BJ)": 0.85}, "dipole_e_Å": -0.37}, {"state": "the saddle", "is": "a saddle", "energy_eV": -0.09, "lengths_Å": {"I73–H64": 1.62, "Si46–H64": 3.05}, "angles_deg": {"Si46–H64–I73": 118}, "imaginary_wavenumber_per_cm": 203, "stiff_vibrations_per_cm": [2284], "bonded_neighbours_Å": {"Si46": "Si45 2.32, Si37 2.32, Si43 2.33", "H64": "I73 1.62", "I73": "H64 1.62"}, "hirshfeld_charges_e": {"Si46": 0.01, "H64": 0.03, "I73": -0.01}, "moments_muB": {"cell": 1.0, "Si46": 0.62}, "gap_eV": {"r²SCAN+rVV10": 1.12, "HSE06-D3(BJ)": 1.47}, "dipole_e_Å": -0.05}, {"state": "the path's end", "is": "a minimum", "energy_eV": -0.11, "lengths_Å": {"I73–H64": 1.62, "Si46–H64": 3.59}, "stiff_vibrations_per_cm": [2252], "bonded_neighbours_Å": {"Si46": "Si37 2.32, Si45 2.32, Si43 2.33", "H64": "I73 1.62", "I73": "H64 1.62"}, "hirshfeld_charges_e": {"Si46": 0.01, "H64": 0.03, "I73": 0.01}, "moments_muB": {"cell": 1.0, "Si46": 0.63}, "gap_eV": {"r²SCAN+rVV10": 1.1, "HSE06-D3(BJ)": 1.45}, "dipole_e_Å": -0.01}, {"state": "the surface after the step", "is": "a minimum", "bonded_neighbours_Å": {"Si46": "Si37 2.33, Si45 2.33, Si43 2.33"}, "hirshfeld_charges_e": {"Si46": 0.02}, "moments_muB": {"cell": 1.0, "Si46": 0.67}, "gap_eV": {"r²SCAN+rVV10": 1.12, "HSE06-D3(BJ)": 1.52}, "band_edges_from_the_vacuum_eV": {"r²SCAN+rVV10": {"highest_filled": -5.06, "lowest_empty": -3.94}, "HSE06-D3(BJ)": {"highest_filled": -5.3, "lowest_empty": -3.78}}, "dipole_e_Å": 0.0}, {"state": "the leaving gas", "is": "a molecule of HI", "lengths_Å": {"I73–H64": 1.61}, "stiff_vibrations_per_cm": [2344], "bonded_neighbours_Å": {"H64": "I73 1.61", "I73": "H64 1.61"}, "hirshfeld_charges_e": {"H64": 0.04, "I73": -0.04}, "homo_lumo_gap_eV": {"r²SCAN+rVV10": 5.61, "HSE06-D3(BJ)": 6.19}}]}, "structures": {"about": "Positions in Å of the reacting groups and the atoms that hold them, with the vacuum along +z. The minima and saddles are r²SCAN+rVV10's. The slab is periodic in its plane, so two bonded atoms may be printed a cell apart.", "the path's start": "Si37 5.78 5.56 13.76; Si43 1.90 5.56 13.76; Si45 3.84 2.20 13.76; Si46 3.84 4.44 14.42; H64 3.85 4.46 16.02; I73 4.00 4.75 18.00", "the saddle": "Si37 5.77 5.55 13.77; Si43 1.92 5.55 13.76; Si45 3.84 2.21 13.77; Si46 3.85 4.43 14.43; H64 2.59 5.57 16.96; I73 3.02 4.92 18.38", "the path's end": "Si37 5.77 5.55 13.77; Si43 1.92 5.54 13.77; Si45 3.84 2.22 13.77; Si46 3.85 4.43 14.46; H64 2.57 6.32 17.24; I73 3.14 5.12 18.16"}, "notes_on_the_results": {"doubts": ["At the saddle none of the step's own bonds is clearly forming or breaking: each is either well beyond a bond's length or little changed by the unstable mode, in which H64 moves most. So it's either a very loose saddle or that of another motion on the way, such as a group's turning. Values that rest on it are this path's, and a better path may lie lower."]}, "run_times": ["search for the step's paths with the learned potential PET-MAD and D3(BJ) (73 atoms): 571 s on 16 vCPUs (AMD EPYC).", "starts for a second search with the learned potential PET-MAD and D3(BJ) (73 atoms): 63 s on 8 vCPUs (AMD EPYC).", "searches for saddles and their ends with a learned potential, and not DFT (73 atoms): 11 s on one shared H100.", "search for the lowest product with the learned potential PET-MAD and D3(BJ) (73 atoms): 52 s on 16 vCPUs (AMD EPYC).", "first guesses at the step's saddles with the learned potential PET-MAD and D3(BJ) (73 atoms): 128 s on 16 vCPUs (AMD EPYC).", "relaxations with a learned potential, and not DFT (71 atoms): 4 s on one shared H100.", "checks of the proposed structures with the learned potential PET-MAD and D3(BJ) (73 atoms): 17 s on 8 vCPUs (AMD EPYC).", "single points of a molecule or a capped cluster in HSE06-D3(BJ), ωB97M-V, r²SCAN+rVV10, in a triple-zeta basis, in PySCF, 7 runs (1 to 15 atoms): 9 to 217 s each on 8 vCPUs (AMD EPYC, Intel Xeon).", "CCSD(T) of a molecule or a capped cluster in a triple-zeta basis, with MP2 in a quadruple-zeta one, in PySCF, 3 runs (1 to 14 atoms): 9 to 48 s each on 8 vCPUs (AMD EPYC, Intel Xeon).", "CCSD(T) of a molecule or a capped cluster in a triple-zeta basis, with MP2 in a quadruple-zeta one, in PySCF, 4 runs (13 to 15 atoms): 227 to 1,046 s each on 16 vCPUs (AMD EPYC, Intel Xeon)."]}